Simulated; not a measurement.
{"formula": "SrAg2Al2", "space_group": "P4/nmm", "property": "orbital make-up of the electronic states", "method": {"name": "r²SCAN, with Löwdin's projections of the states", "program": "our DFT code", "known_error": "In our tests on 61 crystals, our DFT code and VASP agreed within 0.05 eV on a centre and 1 point on a share nine times in ten, but another choice of orbitals often changes a share by 10 to 60% of itself, and typically moves a centre by 0.1 eV, or by 0.3 for an early metal's d and 0.7 for a metal's p."}, "notes": ["Our DFT code projects the states on free atoms' orbitals, made orthogonal by Löwdin's method, and our own script averages over energy, so counts and shares are approximate.", "A shell's centre is the mean energy of the middle 80% of its filled states, over all its element's atoms, and its marks are the means around their 10% and 90% points. Its count includes its share of the bonds, so a formally empty shell has one too.", "Energies are from the Fermi level, and states are counted down to −12 eV, or −17 for Al 3p. A shell may have gaps between its marks, so its centre is a mean and needn't be a level. Weight in a distant band can pull a mark far out, and the centre too.", "Densities of states are of both spins, and are converged to about 5%, except beside narrow peaks and in dips. Those at the Fermi level are averaged over about 0.1 eV, so beside a steep edge they take in its tail.", "The rest of the states lies in shells that aren't named, such as most elements' outer s, or in no orbital, as between the atoms. Most metals' empty p shells aren't projected on, so their neighbours' counts and shares take in part of that weight.", "The empty d shell of Sr is projected on for the shares, and not for the counts.", "The d shell of Sr is wide enough to take in part of the neighbours' states, so its weight at the Fermi level can be too high."], "values": {"filled_shells": {"Ag 4d": {"electrons_per_atom": 9.8, "centre_eV": -5.45, "lower_mark_eV": -6.2, "upper_mark_eV": -4.6}, "Al 3p": {"electrons_per_atom": 2.6, "centre_eV": -2.34, "lower_mark_eV": -6.0, "upper_mark_eV": -0.3}}, "states_at_the_fermi_level_per_eV_per_atom": 0.46, "mean_states_per_eV_per_atom_in_ranges_from_the_fermi_level": {"−1.5 to 0 eV": 0.46, "−0.3 to 0 eV": 0.51, "0 to 0.3 eV": 0.44, "0 to 1.5 eV": 0.38}, "shares_at_the_fermi_level_percent": {"Al 3p": 55, "Sr 4d": 26, "Ag 4d": 6, "the rest": 14}, "states_at_the_fermi_level_per_eV_per_atom_of_its_element": {"Sr 4d": 0.58, "Ag 4d": 0.064, "Al 3p": 0.63}}, "structure": {"origin_choice": 2, "cell": {"a": 4.485, "c": 10.929}, "sites": [["Sr", "2c", 0.25, 0.25, 0.2499], ["Ag", "2a", 0.75, 0.25, 0], ["Ag", "2c", 0.25, 0.25, 0.6322], ["Al", "2b", 0.75, 0.25, 0.5], ["Al", "2c", 0.25, 0.25, 0.8753]], "relaxed_in": "r²SCAN", "starting_structure": "a calculated one from the Alexandria database"}, "ground_state": {"method": "r²SCAN", "program": "our DFT code", "energy_above_hull_meV_per_atom": 46, "magnetic_order": "none"}, "notes_on_the_results": {"notes": ["Within 1.5 eV of the Fermi level the density of states, per eV and atom and averaged over about 0.1 eV, is highest (0.60) at −0.35 eV. Within 1.5 eV of the Fermi level it is lowest (0.30) at the upper end of that range."]}, "run_times": {"this_property": ["Our DFT code, r²SCAN single point with density of states, 2 runs (10 atoms, 256 k-points, 1,350-point k-mesh for the density of states): 14 to 17 s each on 16 vCPUs (AMD EPYC).", "Of these, the runs added for the analysis of the shells (methods run: r²SCAN) used 4.5 vCPU-minutes.", "Of these, the runs added for the analysis of the Fermi level (methods run: r²SCAN) used 3.7 vCPU-minutes.", "A calculation may also rest on runs that weren't added for it."]}}